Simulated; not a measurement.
{"property": "adsorption energy", "adsorbate": "N2", "adsorbate_name": "nitrogen", "adsorbate_formula": "N2", "surface": "α-quartz SiO₂(0001) with 9.7 geminal silanols per nm²", "series": ["Adsorption of light diatomic gases on α-quartz SiO₂(0001) with 9.7 geminal silanols per nm², changing the molecule", "Adsorption of N2 on hydroxylated SiO₂, changing its form and face"], "definition": "The energy of the slab with one adsorbate, less those of the relaxed clean slab and the free adsorbate, so that a negative one means binding. It has no zero-point, thermal or spin–orbit term.", "method": "Plane-wave PAW DFT, with a dipole correction and Gaussian smearing of 0.01 eV, extrapolated to none. r²SCAN+rVV10 relaxed the slabs at a cutoff of 570 eV with the Γ point. rev-vdW-DF2, RPBE-D3, HSE06-D3 and ωB97M-V are self-consistent single points on those structures, at 510 eV (570 for ωB97M-V). D3 is the dftd3 library's, with zero damping for RPBE and Becke–Johnson damping for HSE06. The free adsorbate is in a box, at Γ. The DFT code's cutoffs are the middle of a smooth edge, and its single points have its search for lower electronic states. The slab's runs have no spin, and that with the adsorbate was tested for a magnetic state.", "slab": "The slab was cut from the bulk crystal, with five planes of Si. Its lowest layers are held at the bulk's places, and their cut bonds are capped with OH. Its top was annealed with the learned potential PET-MAD-S 1.6, and r²SCAN+rVV10 then chose among several forms. Its cell has 35 Si, 84 O and 28 H, and one adsorbate on one side, which is 0.70 per nm².", "search": "The learned potential PET-MAD with D3 proposed poses from 80 starts and 24 further moves. DFT took a few steps in 10 trials, and went on to relax 4. The search was for the whole molecule, and didn't look for its reactions, whose products may lie much lower. Starts were put in contact, so a barrier may lie between the gas and a structure here.", "known_errors": "Against 14 measured energies of small molecules on hydroxylated silica, r²SCAN+rVV10 failed our check. It missed them by 0.51 eV on average (95% of their mean), mostly binding too strongly, and changes between like cases by 0.30 eV (326%). The other methods' errors in the energies were 83% in rev-vdW-DF2, 78% in RPBE-D3, 101% in HSE06-D3 and 93% in ωB97M-V. All but one of those cases set a powder against the best site of a small patch of glass, which has deep hollows and strained Si. They leave out additions across a Si–O bond, by a rule made after the first results. On quartz, the one crystal, r²SCAN+rVV10's error was 5%. In 76 adsorptions of molecules on silicon and, less often, its oxide and nitride, mostly weak ones, the mean differences from our values corrected to CCSD(T) were 8% (0.05 eV) for r²SCAN+rVV10, 10% for rev-vdW-DF2, 12% for ωB97M-V, 15% for RPBE-D3 and 17% for HSE06-D3. In 70 random cases, two searches that were at least as thorough as this one differed by over 0.05 eV in five (by up to 1.2 eV, or about 50%), and in a sixth only one of them found a minimum with the molecule whole. So a lower structure is missed in a few per cent or more. In 25 cases, 1.3 to 2 times the area moved the energy by 0.02 eV on average (1%), and 0.19 at most. In 27 cases on nine crystalline faces, a slab half as thick again moved it by 0.01 eV on average (1%) and 0.08 at most, but on rutile TiO₂(110) the thickness moved it by up to 0.3 eV (12%).", "adsorption_energy_eV": {"r²SCAN+rVV10": -0.15, "rev-vdW-DF2": -0.11, "RPBE-D3": -0.12, "HSE06-D3": -0.13, "ωB97M-V": -0.14}, "agreement": "The 5 functionals agree on the sign. They span 0.04 eV, or 27% of r²SCAN+rVV10's value.", "in_r²SCAN+rVV10": {"geometry": {"about": "A bond here is a distance within 0.4 Å of the sum of two covalent radii, or 0.3 Å with H.", "binding": "No atom of it is within bonding distance of the surface, and it has no ordinary hydrogen bond.", "pair_that_comes_nearest_to_a_bond_ang": {"adsorbate N to surface Si": 3.53}, "height_of_its_lowest_N_over_the_outermost_O_ang": 1.82, "its_most_changed_bonds_free_and_adsorbed_ang": {"N–N": [[1.092, 1.092]]}, "largest_move_in_the_slab_but_for_H_ang": {"O": 0.02}, "shortest_distance_to_its_periodic_images_ang": 12.39}, "parts_of_the_energy_eV": {"straining_the_slab": 0.0, "straining_the_adsorbate": 0.0, "joining_the_two_in_those_shapes": -0.15}, "rVV10's_term_within_the_whole_eV": -0.08, "bader_charges_e": {"net_on_the_adsorbate's_atoms": 0.0}, "dipole_of_the_free_adsorbate_debye": 0.0, "shift_of_the_vacuum_level_on_adsorption_eV": -0.01, "vibrations": {"about": "Harmonic and unscaled. The slab is fixed. Modes against the surface are rough, and those under 100 cm⁻¹ aren't listed.", "free_per_cm": [2430], "adsorbed_per_cm": [2427], "change_of_zero_point_energy_on_adsorption_eV": 0.01}, "structure": {"about": "In Å, from the slab's nearest atom, with z along the outward normal.", "cell_ang": [[12.878, 0.0, 0.0], [-6.439, 11.153, 0.0], [0.0, 0.0, 26.0]], "adsorbate": ["N -2.59 0.76 2.75", "N -2.25 0.34 1.79"], "nearest_atoms_of_the_slab": ["H 0.00 0.00 0.00", "H -2.21 2.81 0.07", "H -1.28 -1.95 0.10", "H -4.60 1.58 -0.02", "O -4.94 -0.18 0.09", "O -2.76 -0.18 -1.41", "O -1.26 3.01 0.09", "O -0.32 -1.77 0.10", "O 0.41 0.86 -0.20", "O -3.28 -2.33 -0.20", "O -4.19 2.45 -0.20", "Si -4.01 -1.08 -0.92", "Si -0.33 2.11 -0.91"]}}, "orbital_levels_from_the_vacuum_eV": {"about": "A thin slab's edges differ from a thick crystal's, and may be those of either face. An empty level within 1.2 eV of the vacuum is left out.", "r²SCAN+rVV10": {"clean_slab_over_the_whole_zone": {"highest_filled": -8.37, "lowest_empty": -1.91}, "free_adsorbate": {"highest_filled": -10.7, "lowest_empty": -1.54}, "with_the_adsorbate_on_the_mesh": {"highest_filled": -8.37, "lowest_empty": -1.89, "shares_of_those_on_the_adsorbate": [0.0, 0.05]}}, "HSE06": {"clean_slab_over_the_whole_zone": {"highest_filled": -9.29, "lowest_empty": -1.64}, "free_adsorbate": {"highest_filled": -11.78}, "with_the_adsorbate_on_the_mesh": {"highest_filled": -9.29, "lowest_empty": -1.62, "shares_of_those_on_the_adsorbate": [0.0, 0.0]}}}, "runs_below": "They are those on the slab with its adsorbate, and any that ran out of memory. The references' had like inputs, and are left out with their warnings. The first steps were stopped after six on purpose, which the DFT code can call a failure.", "run_times": ["search for poses with the learned potential PET-MAD-S 1.6.0 and D3 (149 atoms): 1,615 s on 16 vCPUs (AMD EPYC).", "r²SCAN+rVV10 first steps from several poses in the DFT code, 3 runs (149 atoms): 205 to 432 s each on 8 vCPUs (AMD EPYC).", "r²SCAN+rVV10 relaxation, 4 runs (149 atoms): 108 to 131 s each on 8 vCPUs (AMD EPYC).", "r²SCAN+rVV10 forces at displaced structures, for vibrations, in the DFT code (149 atoms): 389 s on 8 vCPUs (AMD EPYC).", "r²SCAN+rVV10 single point (149 atoms): 165 s on 8 vCPUs (AMD EPYC).", "rev-vdW-DF2 and RPBE single points (149 atoms): 45 s on 8 vCPUs (AMD EPYC).", "HSE06 single point (149 atoms): 17 s on one H200.", "ωB97M-V single point (149 atoms): 28 s on one H200."]}